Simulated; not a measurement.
{"formula": "V10Ge6B", "space_group": "P-31m", "property": "relaxed structure and formation energy", "method": {"name": "r²SCAN", "program": "dft", "known_error": "On magnetic metals in our tests, it missed measured formation enthalpies by 0.08 eV per atom and volumes by 2% on average. Its competing phases and elements may have used any of our builds. Put on one zero, their energies agreed within 0.13 meV per atom in nine of ten, but about one magnetic run in fifty ended in another state."}, "notes": ["A learned potential took the relaxation's first steps, and DFT finished it. No distortion of lower symmetry was looked for, except any that an order of spins or orbitals brings, so the crystal may be unstable against one.", "The hull is built from a list of measured and predicted phases of these elements, in the same method. Most of those were relaxed by a learned potential and then loosely by DFT, which in a few left the potential's cell as it was.", "In our tests the cohesive energies of 22 transition metals missed by 0.4 eV per atom on average, and a compound carries its elements' errors in proportion.", "The states at the Fermi level are averaged over about 0.1 eV.", "A label such as V1 counts that element's sites, in the structure's order.", "The formation energy is relative to bcc V, diamond Ge and α-rhombohedral B.", "Our list of phases has no other structure of this formula, so none was compared."], "caution": "Some of these results are doubtful; see the notes after them.", "values": {"formation_energy_eV_per_atom": -0.475, "energy_above_hull_meV_per_atom": 0, "cohesive_energy_eV_per_atom": 4.96, "band_gap_eV": 0.0, "states_at_fermi_level_per_eV_per_atom": 0.63, "unenhanced_sommerfeld_coefficient_mJ_per_K2_per_mol_of_atoms": 1.48, "density_g_per_cm3": 7.09, "volume_Å3_per_atom": 13.18, "magnetic_order": "ferrimagnetic", "kind_of_order_is_decided_in_this_method": false, "net_moment_μB_per_formula_unit": 0.39, "dimensions_of_bonding": 3, "is_polar": false, "nearest_neighbours_Å": {"V–B": 2.14, "V–V": 2.46, "V–Ge": 2.5}, "neighbours": {"V1": "8 V (2 at 2.46 and 6 at 3.08 Å) and 6 Ge at 2.55 Å", "V2": "8 V (2 at 2.46 and 6 at 3.07 Å) and 6 Ge at 2.54 Å", "V3": "1 B at 2.14 Å, 5 Ge at 2.50 to 2.72 Å and 10 V at 3.00 to 3.08 Å", "Ge": "9 V at 2.50 to 2.72 Å and 2 Ge at 2.87 and 2.90 Å", "B": "6 V at 2.14 Å [BV₆ octahedron]"}, "lowest_mixture_of_other_formulas": [{"formula": "V5Ge3", "space_group": "I4/mcm", "share_of_atoms": 0.847, "formation_energy_eV_per_atom": -0.422, "structure_is_from": "the Materials Project"}, {"formula": "VB", "space_group": "Cmcm", "share_of_atoms": 0.118, "formation_energy_eV_per_atom": -0.917, "structure_is_from": "the Materials Project"}, {"formula": "Ge", "share_of_atoms": 0.035}], "energy_above_that_mixture_meV_per_atom": -10}, "structure": {"cell": {"a": 7.254, "c": 4.915}, "sites": [["V", "2c", "1/3", "2/3", 0], ["V", "2d", "1/3", "2/3", 0.5], ["V", "6k", 0.2401, 0, 0.2521], ["Ge", "6k", 0.3956, 0, 0.7479], ["B", "1a", 0, 0, 0]], "relaxed_in": "r²SCAN", "before_relaxation": {"source": "a guess, made by putting other elements into another crystal's structure, and relaxing or resizing it with learned potentials", "space_group": "P-31m", "cell": {"a": 7.259, "c": 4.932}, "sites": [["V", "2c", "1/3", "2/3", 0], ["V", "2d", "1/3", "2/3", 0.5], ["V", "6k", 0.2414, 0, 0.2513], ["Ge", "6k", 0.3962, 0, 0.7469], ["B", "1a", 0, 0, 0]]}}, "notes_on_the_results": {"notes": ["The relaxed crystal is itself among the listed phases, one built by analogy with a form of V₁₀Si₆B.", "The magnetic order is undecided, since the lowest states are too close to rank with confidence. DFT often gives a metal weak moments that the real one lacks, so this one's may not be real."]}, "run_times": {"relaxation_and_ground_state": ["The learned potential PET-OMat, first guess at the structure, which DFT may not use (17 atoms): 9 s on 4 vCPUs (AMD EPYC).", "r²SCAN single point (17 atoms, 80 k-points, spin-polarised): 5.5 min on 4 vCPUs (AMD EPYC).", "r²SCAN single point (34 atoms, 100 k-points, spin-polarised, light settings): 2.8 min on 16 vCPUs (AMD EPYC).", "r²SCAN relaxation (17 atoms, 200 k-points, spin-polarised, 5 steps): 28 s on 16 vCPUs (AMD EPYC).", "r²SCAN single point (17 atoms, 175 k-points, light settings): 13 s on 4 vCPUs (AMD EPYC).", "r²SCAN single point, 16 runs: from 11 s (17 atoms, 175 k-points, spin-polarised, light settings) to 68 s (34 atoms, 96 k-points, spin-polarised, light settings) on 16 vCPUs (AMD EPYC), summing to 6.6 min.", "r²SCAN single point with band energies (17 atoms, 490 k-points, bands at 152 k-points, spin-polarised): 41 s on 16 vCPUs (AMD EPYC).", "Together these used 3.2 vCPU-hours."]}}